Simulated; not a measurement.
{"formula": "ZrRhSn", "space_group": "P-62c", "property": "electric field gradients and quadrupole couplings", "method": {"name": "r²SCAN", "program": "dft", "known_error": "In our tests on 74 crystals, 83 quadrupole couplings of various elements lay typically 10% from the measured ones, and within 25% four times in five, though small ones can be far off."}, "notes": ["The gradients are for atoms at rest. Vzz is the tensor's principal value of largest size. A coupling is the size of eQVzz/h, for the isotope's tabulated quadrupole moment Q (Stone, IAEA, INDC(NDS)-0833, 2021). A site's number counts its element's sites in the structure's order.", "Spin–orbit coupling is left out, which can move the gradients at and beside Sn. In our tests it moved some heavy elements' by next to nothing, and Bi's in Bi₂Se₃ by over half."], "caution": "Some of these results are doubtful; see the notes after them.", "structure": {"cell": {"a": 7.352, "c": 7.299}, "sites": [["Zr", "6h", 0.0162, 0.4056, 0.25], ["Rh", "2b", 0, 0, 0.25], ["Rh", "4f", "1/3", "2/3", 0.5355], ["Sn", "6g", 0.7306, 0, 0]], "relaxed_in": "r²SCAN", "starting_structure": "a calculated one from the Materials Project"}, "values": {"sites": {"Zr": {"Vzz_1e21_V_per_m2": -4.23, "asymmetry": 0.9, "Vzz_axis": "at right angles to c", "isotope": "91Zr", "quadrupole_coupling_size_MHz": 18.0, "highest_NQR_line_MHz": 4.85}, "Rh1": {"Vzz_1e21_V_per_m2": 6.65, "asymmetry": 0.0}, "Rh2": {"Vzz_1e21_V_per_m2": 4.73, "asymmetry": 0.0}, "Sn": {"Vzz_1e21_V_per_m2": -6.19, "asymmetry": 0.85}}}, "ground_state": {"method": "r²SCAN", "program": "dft", "energy_above_hull_meV_per_atom": 0, "magnetic_order": "none"}, "notes_on_the_results": {"notes": ["At Rh1, Rh2 and Sn, a coarser mesh of k-points may change the gradient by up to a quarter, or by 0.04 × 10²¹ V/m² where it is small.", "Where the asymmetry is near 1, Vzz's sign and axis say little."]}, "run_times": {"this_property": ["r²SCAN single point with electric field gradients, 2 runs (18 atoms): 14 s (9×9×9 k-mesh) and 15 s (7×7×7 k-mesh) on 16 vCPUs (AMD EPYC)."]}}